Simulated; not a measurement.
{"material": "amorphous Hf₅₇Nb₂₃Ti₂₀ oxide", "nominal_atomic_percent": {"Hf": 18.3, "Nb": 7.38, "O": 67.9, "Ti": 6.42}, "how_its_cells_were_made": "The learned potential PET-MAD-S 1.6 cooled 6 melts of about 99 atoms (starting temperature 4300 to 4500 K) at 94 to 290 K/ps, with its pressure corrected to DFT's, to 45% of their starting temperature, and then to 300 K in a few ps. VASP, in r²SCAN+rVV10 without spin, then relaxed each glass's atoms and volume at 0 K. Springs kept the hot anions from pairing. So fast a quench leaves more disorder than a real glass has, and the composition may really crystallise or unmix.", "cell": "Number 5 of 6. One cell's values scatter about the glass's.", "atoms_in_the_cell": {"Hf": 19, "Nb": 6, "O": 67, "Ti": 7}, "structure": {"method": "A learned potential's quench, last relaxed in r²SCAN+rVV10 by our DFT code.", "cubic_cell_side_angstrom": 10.591, "positions_angstrom": {"Hf": [[4.47, 0.24, 2.4], [9.22, 1.67, 7.95], [6.49, 3.9, 7.74], [3.74, 5.85, 6.4], [10.18, 6.76, 1.97], [5.09, 1.12, 8.1], [0.93, 5.39, 4.65], [8.43, 6.66, 9.9], [9.23, 9.83, 0.13], [9.51, 4.94, 7.29], [1.92, 8.91, 0.92], [4.9, 3.44, 0.49], [6.33, 1.23, 5.07], [4.12, 7.77, 3.89], [2.84, 6.49, 9.63], [5.54, 8.3, 10.32], [1.96, 0.48, 6.92], [4.42, 3.82, 3.87], [7.59, 9.68, 7.83]], "Nb": [[1.88, 4.49, 1.15], [7.02, 8.92, 2.87], [2.13, 3.43, 8.5], [0.55, 7.74, 7.86], [8.83, 3.33, 0.54], [8.28, 3.91, 4.39]], "O": [[0.66, 3.86, 7.49], [3.66, 5.16, 0.41], [4.12, 7.86, 5.91], [2.97, 9.11, 2.81], [8.56, 9.82, 2.05], [9.13, 8.16, 7.21], [2.92, 2.74, 10.34], [5.65, 9.83, 9.0], [7.86, 5.26, 3.2], [5.35, 2.98, 9.14], [10.25, 0.69, 3.38], [9.34, 3.17, 9.3], [0.9, 9.48, 7.39], [9.23, 5.32, 0.71], [4.56, 1.6, 4.03], [7.24, 1.19, 8.4], [0.71, 4.99, 2.68], [10.21, 9.13, 5.0], [6.44, 6.42, 0.09], [1.9, 10.42, 5.03], [5.81, 10.45, 6.53], [8.23, 5.69, 5.76], [3.39, 4.81, 8.23], [1.58, 6.54, 1.06], [7.7, 8.6, 9.76], [5.66, 7.3, 2.61], [2.05, 7.27, 4.46], [8.84, 3.09, 2.56], [5.28, 9.44, 3.89], [6.91, 0.44, 3.19], [10.09, 4.08, 5.1], [1.43, 4.79, 9.85], [7.8, 5.3, 8.51], [1.09, 1.55, 8.94], [10.0, 6.78, 3.96], [4.44, 5.8, 4.35], [8.28, 3.27, 6.83], [2.87, 0.25, 0.98], [9.88, 7.92, 0.25], [0.55, 10.38, 0.33], [8.39, 1.82, 4.57], [2.65, 4.46, 5.29], [6.42, 3.37, 4.48], [6.54, 8.1, 7.2], [5.75, 9.56, 1.3], [0.53, 8.6, 2.4], [5.5, 5.16, 6.71], [8.79, 1.35, 0.73], [0.06, 6.42, 6.29], [7.67, 8.38, 4.52], [7.07, 3.71, 0.4], [5.12, 1.72, 1.3], [3.67, 7.98, 0.37], [8.03, 7.41, 1.93], [5.66, 2.37, 6.62], [3.58, 10.22, 7.71], [1.5, 8.09, 9.55], [10.09, 6.29, 8.77], [9.34, 10.44, 8.82], [2.17, 6.79, 7.51], [3.16, 2.13, 7.47], [8.39, 0.2, 6.29], [3.09, 3.57, 2.37], [0.63, 2.86, 0.93], [5.48, 4.5, 2.25], [4.48, 7.4, 8.65], [0.1, 1.41, 6.46]], "Ti": [[9.86, 0.41, 5.18], [6.67, 5.92, 1.93], [1.22, 8.93, 4.11], [8.65, 1.15, 2.67], [1.53, 1.43, 0.16], [4.88, 8.73, 7.34], [8.95, 7.4, 5.47]]}}, "density": {"method": "The volume that VASP's r²SCAN+rVV10 gave after the learned potential's quench.", "known_error": "It was 4% from the measured density (root mean square) in 45 oxide glasses and dense films.", "g_per_cm3": 7.49}, "thermal_conductivity": {"method": "Calculated by the harmonic theory of Allen and Feldman, in r²SCAN+rVV10 without spin, by our plane-wave PAW DFT code. That relaxed the cell's atoms again at its volume, to 0.003 eV/Å, and found its force constants by perturbation theory, at 500 eV and Γ. They were interpolated to 4×4×4 wavevectors, with the long-ranged forces of the Born charges. A mode's diffusivity sums its couplings to the others by the heat flux, and we gave that sum's delta function a Gaussian's standard deviation of 1.2 meV, which is four spacings of the lower half of the modes. The modes have Bose–Einstein statistics, and the structure is frozen at every temperature. Anharmonicity, the long free paths of sound waves, any electrons' heat and a film's interfaces are left out.", "known_error": "It usually reads low, and it failed its check on films. For about 55 bulk oxide glasses at room temperature, it gave a median 0.8 of the measured value, and 0.65 to 1.1 for eight in ten. About a quarter of those were measured as diffusivities, which we multiplied by our own heat capacities. For 19 oxide and nitride films the median was 0.8 too, but that range was 0.5 to 1.6, and it predicted the changes between one laboratory's films no better than assuming none. In–Zn and In–Ga–Zn oxides read 0.45 to 0.75, and no oxide of Hf or Zr could be checked. Other temperatures are nearly unchecked, and the cold values can be much lower still, as Si₃N₄'s was at 100 K.", "at_300_k_w_per_m_k": 0.881, "along_x_y_and_z_at_300_k_w_per_m_k": [0.861, 0.907, 0.875], "by_temperature_w_per_m_k": {"100 K": 0.397, "150 K": 0.569, "200 K": 0.705, "250 K": 0.807, "300 K": 0.881, "400 K": 0.977, "500 K": 1.03, "600 K": 1.06}}, "dielectric_response": {"method": "Perturbation theory in r²SCAN+rVV10 by our DFT code, on a shifted 2×2×2 mesh, with the ions' part from the harmonic modes at Γ. One soft mode can dominate that part in a cell.", "known_error": "These weren't themselves checked against measurements. In 356 oxide cells both constants were a median 2% above those of a method in VASP, whose static constant erred by about 25% against measured oxides. That one was 1.6 to 1.8 times too high for five of nine films with much La or Zr, and only 0.4 to 0.6 of the four highest measured constants, those of Nb₂O₅, SrTa₂O₆, LaLuO₃ and a bismuth borate.", "electronic_dielectric_constant": 4.86, "static_dielectric_constant": 24.4, "mean_born_charges_e": {"Hf": 5.28, "Nb": 6.19, "O": -2.55, "Ti": 4.82}}, "notes_on_the_results": {"remarks": ["1 of the 6 melts showed Bragg peaks at first, and ended amorphous only when cooled again, faster."]}, "run_times": ["r²SCAN+rVV10 relaxation, perturbation theory with a field and Allen–Feldman sums in our DFT code (99 atoms): 673 s on 16 vCPUs (AMD EPYC)."]}